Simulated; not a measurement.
{"formula": "Sc2W3O12", "space_group": "Pbcn", "property": "point defect", "of": {"defect": "O vacancy", "site": ["O", "8d", 0.2392, 0.3212, 0.4853]}, "method": {"name": "DD-RSH-CAM supercell at one k-point, with the atoms held where r²SCAN left them after a search in PBEsol, and corrected for its size", "program": "VASP 6.6.1, with our DFT code for the band gap and the permittivities, and pydefect 0.10.1 for the correction", "known_error": "Seven anion vacancies' levels were 0.2 eV from measured ones on average."}, "notes": ["The remaining notes are on the crystal's structure and ground state.", "In a wide-gap oxide of Ti, V, Nb, Ta, Mo or W, the gap in r²SCAN is typically 0 to 15% below the measured edge of absorption, by our tests."], "caution": "Some of these results are doubtful; see the notes after them.", "values": {"stable_charges": null, "transition_levels": null}, "structure": {"cell": {"a": 13.365, "b": 9.621, "c": 9.718}, "sites": [["Sc", "8d", 0.119, 0.2493, 0.0342], ["W", "4c", 0, 0.9755, 0.25], ["W", "8d", 0.1444, 0.3959, 0.3809], ["O", "8d", 0.0275, 0.3216, 0.4247], ["O", "8d", 0.0604, 0.1301, 0.8742], ["O", "8d", 0.0904, 0.0828, 0.1689], ["O", "8d", 0.1397, 0.4219, 0.9081], ["O", "8d", 0.1692, 0.3634, 0.2044], ["O", "8d", 0.2392, 0.3212, 0.4853]], "relaxed_in": "r²SCAN", "starting_structure": "a measured one from the Crystallography Open Database"}, "ground_state": {"method": "r²SCAN", "program": "our DFT code", "energy_above_hull_meV_per_atom": 0, "magnetic_order": "none"}, "notes_on_the_results": {"notes": ["Charges from +2 to −2 were calculated, in a supercell of 68 atoms whose images lie 9.6 Å apart. There, at one mean-value k-point, away from Γ, VASP relaxed 13 defect structures with PBEsol, and then, with r²SCAN, the best at each charge that the defect held. A relaxation stops, often at its first step in the second functional, once it is predicted to gain under 4 meV more in the first or 8 meV in the second, and that gain is counted. One that runs out of steps may have up to 50 meV left. The size correction (after Kumagai and Oba) uses a static permittivity of 7.2 to 7.7 by axis. Of three sites it is on the one that is lowest at a charge of +2, by 0.31 and 0.59 eV in PBEsol. Its other charges were started only there, and on another site its levels may differ. Of the six sites that O has, only three were calculated.", "VASP then ran DD-RSH-CAM on five of the defect's structures and on the perfect cell, with the atoms held. Those are the states that were stable in r²SCAN or might become so, and the hybrid hasn't tested any other charge. The valence-band top is the perfect cell's highest level, moved by r²SCAN's step from its k-point to the true top, and the gap of 8.3 eV is DD-RSH-CAM's by our DFT code. These values leave out spin–orbit coupling, which hardly changes the ground state's gap. DD-RSH-CAM's share of exact exchange falls from 100% at short range to 33% at long range, which is the inverse of the crystal's electronic permittivity, and is half way between at 0.4 Å. Where a band edge is made of d levels whose shell isn't full, DD-RSH-CAM's gap can be far too wide: by 1 to 3 eV in the monoxides from MnO to NiO (Liu et al., 2020, J. Phys.: Condens. Matter 32, 015502). In our tests it is 0.7 eV too wide in TiO₂, whose shell is empty, and in LiCoO₂, whose cobalt has no moment, it is 6.5 eV where HSE06 gives 4.2.", "Its levels in DD-RSH-CAM aren't settled, since at a charge of −2 a carrier has a wide orbital, which in so small a cell gains up to 0.5 eV too much by exchange with itself.", "Counting from the valence-band top, the study from r²SCAN's energies, in HSE06's gap of 5.7 eV, has (+2/+1) at 3.56 eV; (+1/0) at 3.68 eV. That puts (+2/+1) 2.19 eV and (+1/0) 2.07 eV below HSE06's conduction-band bottom.", "These further numbers aren't settled. By DD-RSH-CAM's own states, at +2, +1, 0, −1 and −2, (+2/+1) lies 3.54 eV below the conduction-band bottom, (+1/0) lies 2.87 eV below the conduction-band bottom, (0/−1) lies 0.39 eV below the conduction-band bottom and (−1/−2) lies 0.15 eV below the conduction-band bottom. The energy of so spread an electron depends on the cell. At its one k-point, the perfect crystal's lowest empty level lies 0.00 eV above the conduction-band bottom, and the electron gains up to 0.55 eV by exchange with itself."]}, "run_times": {"this_property": ["Our DFT code, r²SCAN DFPT permittivity and Born charges with their ground state (68 atoms, 8 k-points, further k-points of its own for the field's response): 2.1 min on 16 vCPUs (AMD EPYC).", "Our DFT code, RPA@r²SCAN dielectric matrix at one q-point with its ground state (68 atoms, 1 k-point, 5,212 empty bands, 100 eV screening cutoff): 11 min on 16 vCPUs (AMD EPYC).", "Our DFT code, DD-RSH-CAM single point (68 atoms, 4 k-points): 5.3 min on 32 vCPUs (AMD EPYC).", "Our DFT code, DD-RSH-CAM's screened stand-in single point with band energies (68 atoms, 4 k-points, bands at 3 k-points): 11 min on 32 vCPUs (AMD EPYC).", "Our DFT code, r²SCAN single point (68 atoms, 8 k-points): 11 s on 16 vCPUs (AMD EPYC).", "Our DFT code, HSE06 single point with band energies (68 atoms, 4 k-points, bands at 3 k-points): 7.9 min on 32 vCPUs (Intel Xeon).", "Our DFT code, r²SCAN single point with band energies (68 atoms, 3×3×3 k-mesh, bands at 4 k-points): 22 s on 16 vCPUs (AMD EPYC).", "Our DFT code, r²SCAN DFPT Γ-point phonons, permittivity and Born charges with their ground state (68 atoms, 8 k-points, further k-points of its own for the field's response): 5.4 min on 16 vCPUs (AMD EPYC).", "pydefect, finite-size charge corrections, 18 runs: 2 to 3 s each on 4 vCPUs, summing to 47 s.", "Its runs, timed or not, include those on the perfect crystal, and the semilocal search for the defect's structures."]}}